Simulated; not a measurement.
{"formula": "In(OH)3", "space_group": "R-3", "property": "relaxed structure and ground state", "method": {"name": "r²SCAN+rVV10", "program": "dft", "in_general": "The crystal is relaxed with density functional theory in a plane-wave PAW code, using r²SCAN+rVV10, with spin. That is r²SCAN, a meta-GGA functional, with the nonlocal rVV10 term for dispersion forces. DFT starts from a learned potential's guess (PET-MAD or PET-OMat) where that lies near the starting structure, and from the starting structure too where the guess goes far. A few collinear magnetic orders are tried wherever a moment survives, and the relaxation keeps the starting symmetry unless such an order lowers it. All this is at 0 K, for perfectly ordered crystals, without zero-point energy, spin–orbit coupling or a Hubbard U.", "caveats": ["The real crystal is cubic, with each H in one of two places at random. This is an ordered model of it."]}, "structure": {"cell": {"a": 11.274, "c": 6.827}, "sites": [["In", "3a", 0, 0, 0], ["In", "9e", 0.5, 0, 0], ["O", "18f", 0.0066, 0.1629, 0.1759], ["O", "18f", 0.0534, 0.2736, 0.605], ["H", "18f", 0.0246, 0.5996, 0.649], ["H", "18f", 0.0748, 0.8811, 0.7374]], "relaxed_in": "r²SCAN+rVV10", "starting_structure": "a calculated one from the Materials Project", "before_relaxation": {"space_group": "R-3", "cell": {"a": 11.299, "c": 6.842}, "sites": [["In", "3a", 0, 0, 0], ["In", "9e", 0.5, 0, 0], ["O", "18f", 0.0059, 0.1628, 0.1761], ["O", "18f", 0.0541, 0.2744, 0.6059], ["H", "18f", 0.0256, 0.6002, 0.6485], ["H", "18f", 0.0758, 0.8808, 0.7379]]}}, "values": {"volume_Å3_per_atom": 8.95, "density_g_per_cm3": 4.4, "formation_energy_eV_per_atom": -1.411, "cohesive_energy_eV_per_atom": 4.01, "band_gap_eV": 3.55, "least_direct_gap_eV": 3.66, "magnetic_order": "none"}, "notes_on_the_results": {"notes": ["Relaxed In(OH)₃: space group R-3, 28 atoms in the primitive cell, 8.95 Å³ per atom, 4.40 g/cm³", "Neighbours: In1 has 6 O at 2.16 Å [InO₆ octahedron]. In2 has 6 O (2 at 2.15, 2 at 2.16 and 2 at 2.19 Å) [InO₆ octahedron, angles 86 to 94°]. O1 has 1 H at 0.99 Å and 2 In at 2.15 and 2.16 Å (In–O–In 134°). O2 has 1 H at 0.99 Å and 2 In at 2.16 and 2.19 Å (In–O–In 132°). H1 has 1 O at 0.99 Å, and faces 1 O at 1.84 Å (O–H···O 176°). H2 has 1 O at 0.99 Å, and faces 1 O at 1.69 Å (O–H···O 174°). The shortest In–In distance is 3.97 Å.", "Formation energy: −1.411 eV per atom, from fcc In (space group Fm-3m), O₂ molecules and H₂ molecules.", "Magnetism: no moments survive from a start with parallel spins.", "Band gap (r²SCAN+rVV10): 3.55 eV, indirect, from the zone-boundary point k = (0, 1, 0.5) to Γ. The least direct gap is 3.66 eV, at Γ. Here k is in the reciprocal axes of the conventional cell."]}, "run_times": {"this_calculation": ["The learned potential PET-MAD, first guess at the structure, which DFT may not use (28 atoms): 15 s on 4 vCPUs (AMD EPYC).", "r²SCAN+rVV10 single point, 2 runs (28 atoms): 26 s (32 k-points, spin-polarised) and 35 s (175 k-points) on 4 vCPUs (AMD EPYC).", "r²SCAN+rVV10 relaxation (28 atoms, 32 k-points, 6 steps): 14 s on 4 vCPUs (Intel Xeon Platinum 8488C).", "r²SCAN+rVV10 single point with band energies, 2 runs (28 atoms, 32 k-points): 7 s (bands at 6 k-points) and 40 s (bands at 41 k-points) on 4 vCPUs.", "Together these used 9.1 vCPU-minutes."]}}